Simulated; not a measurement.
{"material": "amorphous Si₇₇Mg₂₃ oxide", "nominal_atomic_percent": {"Mg": 8.3, "O": 63.9, "Si": 27.8}, "how_its_cells_were_made": "The learned potential PET-MAD-S 1.6 cooled 6 melts of about 101 atoms (starting temperature 3800 to 4500 K) at 83 to 99 K/ps, with its pressure corrected to DFT's, to 45% of their starting temperature, and then to 300 K in a few ps. VASP, in r²SCAN+rVV10 without spin, then relaxed each glass's atoms and volume at 0 K. Springs kept the hot anions from pairing. So fast a quench leaves more disorder than a real glass has, and the composition may really crystallise or unmix.", "cell": "Number 2 of 6. One cell's values scatter about the glass's.", "atoms_in_the_cell": {"Mg": 9, "O": 65, "Si": 28}, "structure": {"method": "A learned potential's quench, last relaxed in r²SCAN+rVV10 by our DFT code.", "cubic_cell_side_angstrom": 11.083, "positions_angstrom": {"Mg": [[3.43, 10.86, 7.34], [7.77, 9.72, 9.04], [2.72, 9.4, 4.83], [1.14, 5.24, 8.71], [9.99, 0.28, 9.56], [10.28, 3.12, 10.4], [2.59, 9.65, 11.01], [5.98, 8.16, 0.5], [2.89, 7.67, 1.92]], "O": [[6.5, 7.14, 7.58], [2.1, 6.05, 1.59], [10.99, 1.93, 8.94], [2.53, 6.0, 9.7], [0.3, 8.22, 8.38], [6.96, 10.99, 6.08], [1.42, 3.8, 2.7], [10.76, 1.4, 5.03], [3.33, 5.05, 4.08], [3.99, 7.93, 8.65], [6.08, 1.97, 7.89], [3.15, 7.73, 3.9], [10.75, 10.22, 6.63], [9.84, 1.4, 0.1], [2.16, 9.45, 6.76], [5.4, 6.61, 3.25], [3.7, 10.34, 9.49], [7.02, 6.59, 0.71], [9.64, 1.97, 2.65], [4.67, 1.95, 0.14], [10.61, 8.61, 2.78], [0.83, 10.2, 4.25], [7.17, 2.31, 10.18], [5.29, 9.99, 7.6], [5.31, 6.06, 9.74], [0.26, 4.55, 0.42], [7.13, 6.24, 5.12], [2.08, 2.89, 5.04], [0.97, 10.73, 8.78], [3.92, 7.84, 0.15], [0.04, 11.07, 1.88], [6.8, 10.95, 3.58], [8.83, 4.69, 0.36], [4.23, 10.56, 5.43], [1.74, 3.92, 7.52], [2.17, 1.37, 7.31], [7.54, 5.06, 2.74], [9.69, 5.17, 6.69], [9.19, 10.48, 4.61], [9.82, 3.89, 4.43], [5.85, 4.6, 7.62], [0.84, 8.94, 10.89], [6.71, 1.42, 1.55], [10.28, 6.89, 10.48], [8.55, 10.75, 1.64], [9.53, 9.41, 9.75], [8.06, 7.63, 3.09], [8.52, 3.07, 8.05], [4.61, 6.55, 5.8], [7.94, 5.49, 8.82], [2.33, 1.61, 9.96], [4.14, 3.36, 9.16], [8.22, 0.48, 8.66], [0.87, 5.19, 5.02], [9.94, 6.64, 4.53], [6.18, 9.02, 9.8], [4.1, 2.91, 6.58], [8.2, 1.83, 4.83], [2.71, 3.68, 0.38], [6.0, 9.84, 1.36], [10.1, 6.27, 1.97], [6.28, 3.96, 0.79], [10.39, 4.61, 9.09], [6.14, 8.63, 5.46], [2.12, 9.47, 2.05]], "Si": [[4.81, 9.28, 9.01], [9.13, 4.6, 8.12], [2.47, 2.89, 6.6], [3.46, 2.69, 10.46], [0.81, 9.55, 7.61], [7.52, 1.93, 8.65], [1.92, 4.26, 4.18], [5.05, 3.22, 7.83], [3.84, 6.85, 9.87], [10.14, 5.71, 0.48], [4.08, 6.46, 4.26], [9.74, 0.77, 1.56], [9.63, 2.32, 4.23], [10.68, 10.86, 5.15], [10.33, 5.22, 5.2], [6.21, 2.4, 0.4], [10.78, 8.37, 9.96], [6.38, 5.82, 8.54], [1.33, 1.27, 8.74], [6.11, 7.11, 6.02], [6.94, 10.93, 1.96], [7.8, 0.27, 4.75], [7.38, 5.11, 1.1], [7.03, 6.4, 3.5], [9.67, 7.34, 3.09], [5.64, 10.06, 5.99], [1.7, 4.59, 1.29], [0.64, 9.77, 2.6]]}}, "density": {"method": "The volume that VASP's r²SCAN+rVV10 gave after the learned potential's quench.", "known_error": "It was 4% from the measured density (root mean square) in 45 oxide glasses and dense films.", "g_per_cm3": 2.49}, "thermal_conductivity": {"method": "Calculated by the harmonic theory of Allen and Feldman, in r²SCAN+rVV10 without spin, by our plane-wave PAW DFT code. That relaxed the cell's atoms again at its volume, to 0.003 eV/Å, and found its force constants by perturbation theory, at 500 eV and Γ. They were interpolated to 4×4×4 wavevectors, with the long-ranged forces of the Born charges. A mode's diffusivity sums its couplings to the others by the heat flux, and we gave that sum's delta function a Gaussian's standard deviation of 1.4 meV, which is four spacings of the lower half of the modes. The modes have Bose–Einstein statistics, and the structure is frozen at every temperature. Anharmonicity, the long free paths of sound waves, any electrons' heat and a film's interfaces are left out.", "known_error": "It usually reads low, and it failed its check on films. For about 55 bulk oxide glasses at room temperature, it gave a median 0.8 of the measured value, and 0.65 to 1.1 for eight in ten. About a quarter of those were measured as diffusivities, which we multiplied by our own heat capacities. For 19 oxide and nitride films the median was 0.8 too, but that range was 0.5 to 1.6, and it predicted the changes between one laboratory's films no better than assuming none. In–Zn and In–Ga–Zn oxides read 0.45 to 0.75, and no oxide of Hf or Zr could be checked. Other temperatures are nearly unchecked, and the cold values can be much lower still, as Si₃N₄'s was at 100 K.", "at_300_k_w_per_m_k": 0.945, "along_x_y_and_z_at_300_k_w_per_m_k": [1.03, 0.862, 0.942], "by_temperature_w_per_m_k": {"100 K": 0.449, "150 K": 0.639, "200 K": 0.774, "250 K": 0.872, "300 K": 0.945, "400 K": 1.04, "500 K": 1.1, "600 K": 1.14}}, "dielectric_response": {"method": "Perturbation theory in r²SCAN+rVV10 by our DFT code, on a shifted 2×2×2 mesh, with the ions' part from the harmonic modes at Γ. One soft mode can dominate that part in a cell.", "known_error": "These weren't themselves checked against measurements. In 356 oxide cells both constants were a median 2% above those of a method in VASP, whose static constant erred by about 25% against measured oxides. That one was 1.6 to 1.8 times too high for five of nine films with much La or Zr, and only 0.4 to 0.6 of the four highest measured constants, those of Nb₂O₅, SrTa₂O₆, LaLuO₃ and a bismuth borate.", "electronic_dielectric_constant": 2.35, "static_dielectric_constant": 5.37, "mean_born_charges_e": {"Mg": 2.02, "O": -1.64, "Si": 3.17}}, "run_times": ["r²SCAN+rVV10 relaxation, perturbation theory with a field and Allen–Feldman sums in our DFT code (102 atoms): 376 s on 16 vCPUs (AMD EPYC)."]}